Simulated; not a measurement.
{"formula": "CsKBe2Cl6", "space_group": "C2/c", "property": "band gap", "method": {"name": "HSE06, without phonons or spin–orbit coupling, but for the values that name the coupling", "program": "dft"}, "notes": ["Coordinates of k are in the reciprocal axes of the conventional cell."], "structure": {"cell": {"a": 11.078, "b": 13.041, "c": 9.031, "beta": 110.19}, "sites": [["Cs", "4e", 0, 0.1502, 0.25], ["K", "4e", 0, 0.589, 0.25], ["Be", "8f", 0.248, 0.3842, 0.2932], ["Cl", "8f", 0.0894, 0.3877, 0.1172], ["Cl", "8f", 0.1627, 0.2434, 0.6479], ["Cl", "8f", 0.1939, 0.0054, 0.0819]], "relaxed_in": "r²SCAN+rVV10", "starting_structure": "a calculated one from the Alexandria database"}, "values": {"band_gap_eV": 6.73, "gap_type": "indirect", "valence_top_at": "zone-boundary point k = (0, 1, 0)", "conduction_bottom_at": "Γ", "least_direct_gap_eV": 6.82, "least_direct_gap_at": "Γ", "band_gap_with_spin_orbit_eV": 6.73}, "ground_state": {"method": "r²SCAN+rVV10", "program": "dft", "energy_above_hull_meV_per_atom": 66, "band_gap_eV": 5.92, "magnetic_order": "none"}, "notes_on_the_results": {"notes": ["Spin–orbit coupling doesn't change the gap in r²SCAN on this structure, and so is taken not to change HSE06's."], "on_the_method": {"known_error": "In our tests on 19 halides to which it gave over 6 eV, HSE06 was 2 eV narrower than the measured gap on average."}}, "run_times": {"this_property": ["HSE06 single point with band energies (20 atoms, 12 k-points, bands at 3 k-points): 17 s on 16 vCPUs (Intel Xeon).", "r²SCAN single point (20 atoms, 18 k-points): 13 s on 4 vCPUs (Intel Xeon).", "r²SCAN single point (20 atoms, 84 k-points): 21 s on 16 vCPUs (Intel Xeon).", "r²SCAN single point with band energies, 2 runs (20 atoms, 18 k-points): 7 s (bands at 20 k-points) and 18 s (bands at 60 k-points) on 16 vCPUs (Intel Xeon).", "r²SCAN+SOC single point with band energies (20 atoms, 18 k-points, with a search for the band edges over many further k-points): 21 s on 16 vCPUs (Intel Xeon).", "Together these used 23 vCPU-minutes.", "Of these, the runs added for a study of the band edges with spin–orbit coupling (methods run: r²SCAN, r²SCAN+SOC) used 19 vCPU-minutes.", "A calculation may also rest on runs that weren't added for it."]}}